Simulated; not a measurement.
{"formula": "NiAu8Zn2", "space_group": "C2/m", "property": "magnetic ground state among collinear orders", "method": {"name": "r²SCAN", "program": "dft", "known_error": "On metals of V to Ni other than oxides and halides in our tests, it told rightly whether a magnet has a net moment or is an antiferromagnet in 82 of 96, made strong magnets' net moments 14% too large on average, and gave moments to 13 of 22 that have no magnetic order. Its competing phases and elements may have used any of our builds. Put on one zero, their energies agreed within 0.13 meV per atom in nine of ten, but about one magnetic run in fifty ended in another state."}, "notes": ["The moments are spins alone, and a site's is that within a sphere whose radius is about 0.4 of its atom's shortest bond.", "The values with spin–orbit coupling rest on a further run, with no atom moved and the spins started along c. All the others leave it out.", "Plain r²SCAN's moments in the antiferromagnetic metals that we tested were about right where the measured ones are large, but 1 to 2 μB too high where those are about 2 μB or less. Plain r²SCAN also gives moments, small or large, to many metals that have no magnetic order."], "caution": "Some of these results are doubtful; see the notes after them.", "values": {"magnetic_order": "antiferromagnetic", "kind_of_order_is_decided_in_this_method": false, "net_moment_μB_per_formula_unit": 0.0, "site_moments_μB": {"Ni": [0.41, -0.41]}, "with_spin_orbit": {"sizes_of_spin_moments_μB": {"Ni": 0.37}}, "without_it_on_the_same_k_points": {"sizes_of_spin_moments_μB": {"Ni": 0.39}}, "list_of_orders": [{"order": "the ground state's order (spins opposed in all of the Ni–Ni pairs at 6.36 Å and all at 7.45 Å)", "energy_meV_per_magnetic_atom": -3.3}, {"order": "spins opposed in all of the Ni–Ni pairs at 6.36 Å and none at 7.45 Å", "energy_meV_per_magnetic_atom": -1.0}, {"order": "no moments", "energy_meV_per_magnetic_atom": 0}]}, "structure": {"cell": {"a": 14.279, "b": 4.093, "c": 6.438, "beta": 108.01}, "sites": [["Ni", "2a", 0, 0, 0], ["Au", "4i", 0.099, 0, 0.4522], ["Au", "4i", 0.1754, 0, 0.9189], ["Au", "4i", 0.3535, 0, 0.7962], ["Au", "4i", 0.4591, 0, 0.2612], ["Zn", "4i", 0.2804, 0, 0.3488]], "relaxed_in": "r²SCAN", "starting_structure": "a calculated one from the Alexandria database"}, "ground_state": {"method": "r²SCAN", "program": "dft", "energy_above_hull_meV_per_atom": 49}, "notes_on_the_results": {"notes": ["By their coarse meshes of k-points, the list's energies can be several meV off.", "The magnetic order is undecided, since the lowest states are too close to rank with confidence. The values are for one of them. Spins are parallel out to 4.09 Å, and opposed in all of the Ni–Ni pairs at 6.44 Å and in all at 7.43 Å. Only some starts reach its moments, and DFT often gives such a metal moments that the real one lacks, so this one's may not be real.", "This is the lowest state found from nine collinear starts. The list's distances and energies, per Ni, are from rougher runs with fewer k-points, on the structure relaxed from parallel spins. With the two compared states relaxed and with the full k-points, this state lies 1.8 meV per Ni below the state without moments."]}}